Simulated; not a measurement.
{"material": "Al(111) on Si₃N₄(10−10) (β-silicon nitride structure)", "family": "metal films on ceramics with which they would react", "design": {"metal": "Al(111)", "substrate": "Si3N4(10-10)"}, "interface": "Al(111) on Si₃N₄(10−10) (β-silicon nitride structure)", "metal_structure": "fcc", "model": "A clean film on a clean face, at 0 K. It is strained to a common cell with at least six of its atoms to a layer, and never to a smaller one or a multiple of that, even where the two lattices match, so it usually meets the face at many different sites. The work of adhesion is the work to part them, or twice the metal's surface energy if that is less. The contact angle follows from it by the Young–Dupré equation.", "method": "r²SCAN+rVV10 with PAW at 450 eV, in the DFT code. The learned potential PET-MAD searched for the face's reconstruction and the film's placing, and DFT relaxed the lowest that it found, with the ceramic's lower half held and the film's outer layers rigid. There is no dipole correction. Each material's crystal and surface energy, and an insulator's band edges, were calculated once beforehand, and aren't among this design's timed runs.", "check_against_measurements": {"summary": "This method failed its check. On 45 pairs that would react, changes in the work of adhesion were 1.3 J/m² from those of liquid drops, mostly read at second hand, where 0.45 was allowed and predicting none gives 0.94. Under half of the large changes had the right sign. The drops' works were divided by 0.78, for temperature. A real drop lies on the products of its reaction, while this film lies on the unreacted crystal. The angle was not scored, and the height and any barrier are unchecked.", "properties": {}}, "known_limit": "The work to part is the strained film's, while the metal's surface energy is the unstrained one. The contact angle, the cap on the work of adhesion and any interface energy therefore mix the two, and may be biased where the strain changes the film's area by over 5%, as it does in this cell. The size of that bias wasn't calculated.", "caution": "Some of these results are doubtful; see the notes after them.", "work_of_adhesion_J_per_m2": 2.06, "work_to_part_J_per_m2": 2.43, "work_to_part_before_sides_relax_J_per_m2": 4.4, "work_to_part_by_PET_MAD_J_per_m2": 2.15, "given_back_as_sides_relax_J_per_m2": {"film": 0.63, "ceramic": 1.34}, "contact_angle_degrees": 0, "metal_surface_energy_J_per_m2": 1.03, "ceramic_surface_energy_mean_of_both_faces_J_per_m2": 2.86, "first_layer_above_highest_ceramic_atom_angstrom": 2.0, "first_layer_to_nearest_ceramic_atom": {"Al–Si": {"least_angstrom": 2.48, "mean_angstrom": 3.09, "film_atoms": 14, "film_atoms_near_the_least": 4, "near_means_within_angstrom": 0.35}, "Al–N": {"least_angstrom": 1.96, "mean_angstrom": 3.02, "film_atoms": 14, "film_atoms_near_the_least": 4, "near_means_within_angstrom": 0.35}}, "in_the_top_angstrom_of_a_cell_of_the_bare_face": "3 N and 3 Si", "area_angstrom2": 88.2, "film_principal_strains": [-0.0208, -0.0662], "angle_as_laid_between_film_shortest_in_plane_bond_and_face_shortest_repeat_degrees": 23.6, "k_mesh": [3, 3, 1], "electron_barrier_with_HSE06_edges_eV": 2.6, "ceramic_HSE06_gap_on_its_mesh_eV": 5.77, "barrier_range_over_the_middle_atoms_eV": 0.76, "barrier_definition": "The bulk's HSE06 conduction edge, lined up on the electrostatic potential at the slab's middle atoms, less the slab's r²SCAN+rVV10 Fermi level. The range is the span of those atoms' line-ups. That span is between single sites of a thin, relaxed slab, and isn't the mean's error. In 173 test designs the innermost atoms alone moved the mean by at most about 0.25 eV.", "bulk_HSE06_and_r2SCAN_edges_seconds_on_16_CPUs": 40, "structure_relaxed_by_PET_MAD": {"cell_angstrom": [[-7.595, 5.808, 0.0], [-7.595, -5.808, 0.0], [0.0, 0.0, 32.285]], "elements": ["Si", "Si", "Si", "Si", "N", "N", "N", "N", "N", "N", "N", "N", "N", "N", "N", "N", "Si", "Si", "Si", "Si", "Si", "Si", "Si", "Si", "N", "N", "N", "N", "N", "N", "N", "N", "Si", "Si", "Si", "Si", "Si", "Si", "Si", "Si", "N", "N", "N", "N", "N", "N", "N", "N", "N", "N", "N", "N", "Si", "Si", "Si", "Si", "Si", "Si", "Si", "Si", "N", "N", "N", "N", "N", "N", "N", "N", "N", "N", "N", "N", "Si", "Si", "Si", "Si", "Si", "Si", "Si", "Si", "N", "N", "N", "N", "N", "N", "N", "N", "Si", "Si", "Si", "Si", "Si", "Si", "Si", "Si", "N", "N", "N", "N", "N", "N", "N", "N", "N", "N", "N", "N", "Si", "Si", "Si", "Si", "Al", "Al", "Al", "Al", "Al", "Al", "Al", "Al", "Al", "Al", "Al", "Al", "Al", "Al", "Al", "Al", "Al", "Al", "Al", "Al", "Al", "Al", "Al", "Al", "Al", "Al", "Al", "Al", "Al", "Al", "Al", "Al", "Al", "Al", "Al", "Al", "Al", "Al", "Al", "Al", "Al", "Al", "Al", "Al", "Al", "Al", "Al", "Al", "Al", "Al", "Al", "Al", "Al", "Al", "Al", "Al"], "positions_angstrom": [[-6.897, 3.63, 6.013], [-6.897, 0.726, 6.013], [-6.897, -5.082, 6.013], [-6.897, -2.178, 6.013], [-10.948, -0.727, 5.623], [-3.353, 2.177, 5.623], [-10.948, 2.177, 5.623], [-3.353, -0.727, 5.623], [-13.818, -0.726, 5.5], [-6.223, 2.178, 5.5], [-6.223, -3.63, 5.5], [-6.223, -0.726, 5.5], [-8.542, -2.178, 6.26], [-8.542, -5.082, 6.26], [-8.542, 0.726, 6.26], [-8.542, 3.63, 6.26], [-9.547, -0.726, 6.452], [-9.547, -3.63, 6.452], [-9.547, 2.178, 6.452], [-1.952, -0.726, 6.452], [-12.309, -0.726, 6.474], [-4.714, 2.178, 6.474], [-12.309, 2.178, 6.474], [-4.714, -0.726, 6.474], [-5.263, 3.63, 7.446], [-5.263, 0.726, 7.446], [-12.858, 0.726, 7.446], [-5.263, -2.178, 7.446], [-9.944, -0.726, 8.165], [-9.944, -3.63, 8.165], [-9.944, 2.178, 8.165], [-2.349, -0.726, 8.165], [-10.021, -2.178, 9.063], [-2.426, 0.726, 9.063], [-10.021, 0.726, 9.063], [-10.021, 3.63, 9.063], [-5.419, 3.63, 9.233], [-5.419, 0.726, 9.233], [-13.014, 0.726, 9.233], [-5.419, -2.178, 9.233], [-13.874, -0.726, 9.655], [-6.279, 2.178, 9.655], [-6.279, -3.63, 9.655], [-6.279, -0.726, 9.655], [-8.632, -2.178, 10.09], [-1.037, 0.726, 10.09], [-8.632, 0.726, 10.09], [-8.632, 3.63, 10.09], [-11.47, -2.178, 10.01], [-3.875, 0.726, 10.01], [-11.47, 0.726, 10.01], [-3.875, -2.178, 10.01], [-7.807, -0.726, 10.495], [-7.807, -3.63, 10.495], [-7.807, 2.178, 10.495], [-7.807, 5.082, 10.495], [-11.236, -2.177, 11.724], [-3.641, 0.725, 11.723], [-11.235, 0.722, 11.725], [-3.642, -2.184, 11.723], [-7.592, -0.724, 12.214], [-7.593, -3.63, 12.221], [-7.596, 2.18, 12.218], [-7.59, 5.082, 12.225], [-10.411, -0.727, 12.21], [-10.414, -3.629, 12.206], [-10.412, 2.174, 12.213], [-2.821, -0.73, 12.204], [-5.189, 3.632, 12.496], [-5.191, 0.727, 12.492], [-12.785, 0.719, 12.494], [-5.191, -2.186, 12.49], [-13.623, -0.728, 12.943], [-6.032, 2.182, 12.923], [-6.029, -3.639, 12.929], [-6.029, -0.73, 12.918], [-8.999, -0.726, 13.213], [-9.006, -3.629, 13.211], [-9.003, 2.172, 13.22], [-1.413, -0.733, 13.207], [-9.041, -2.177, 14.174], [-1.465, 0.72, 14.164], [-9.034, 0.721, 14.185], [-9.048, 3.63, 14.18], [-13.814, -0.727, 14.69], [-6.254, 2.19, 14.654], [-6.228, -3.649, 14.665], [-6.243, -0.732, 14.646], [-6.198, 3.62, 15.619], [-6.198, 0.73, 15.567], [-6.193, -5.082, 15.631], [-6.204, -2.186, 15.58], [-9.191, -2.154, 15.883], [-1.627, 0.716, 15.862], [-9.189, 0.707, 15.898], [-9.213, 3.625, 15.886], [-10.008, -0.724, 16.396], [-9.945, -3.621, 16.406], [-9.966, 2.165, 16.409], [-2.404, -0.731, 16.408], [-4.794, 3.614, 16.621], [-4.755, 0.744, 16.493], [-12.4, 0.73, 16.675], [-4.776, -2.186, 16.535], [-7.598, -2.162, 16.665], [-7.642, -5.083, 16.659], [-7.579, 0.703, 16.669], [-7.623, 3.62, 16.689], [-11.584, -0.744, 17.209], [-3.973, 2.158, 17.164], [-11.574, 2.2, 17.18], [-4.03, -0.72, 17.137], [-3.44, -3.088, 19.586], [-6.2, -2.712, 19.841], [-7.845, -3.631, 17.966], [-2.031, -0.733, 19.715], [-7.392, -0.738, 18.055], [-8.905, -2.026, 19.873], [-10.653, -3.988, 19.539], [-4.901, -0.397, 19.527], [-9.27, 0.65, 19.779], [-11.536, -1.159, 19.714], [-5.764, 2.27, 19.797], [-6.213, -5.438, 19.864], [-15.277, -0.723, 17.974], [-7.723, 2.126, 18.01], [-1.939, -2.288, 22.015], [-4.639, -1.875, 21.983], [-6.276, -3.961, 22.199], [-7.919, -6.01, 21.983], [-5.737, 0.614, 22.043], [-7.352, -1.468, 22.065], [-9.006, -3.535, 22.155], [-3.049, 0.226, 22.053], [-8.403, 1.051, 22.201], [-10.067, -0.999, 22.117], [-11.702, -3.088, 21.996], [-11.141, 1.433, 21.97], [-12.77, -0.62, 22.137], [-6.833, 3.142, 22.121], [-0.477, -1.745, 24.482], [-3.19, -1.33, 24.482], [-4.817, -3.405, 24.482], [-6.445, -5.479, 24.482], [-4.275, 1.159, 24.482], [-5.902, -0.916, 24.482], [-7.53, -2.99, 24.482], [-9.157, -5.064, 24.482], [-6.987, 1.574, 24.482], [-8.615, -0.501, 24.482], [-10.242, -2.575, 24.482], [-9.7, 1.988, 24.482], [-11.327, -0.086, 24.482], [-12.955, -2.16, 24.482], [-3.37, -2.852, 26.785], [-6.083, -2.437, 26.785], [-7.71, -4.511, 26.785], [-1.743, -0.777, 26.785], [-7.168, 0.052, 26.785], [-8.796, -2.022, 26.785], [-10.423, -4.096, 26.785], [-4.456, -0.362, 26.785], [-9.881, 0.467, 26.785], [-11.508, -1.607, 26.785], [-5.54, 2.127, 26.785], [-4.998, -4.926, 26.785], [-14.221, -1.192, 26.785], [-8.253, 2.542, 26.785]]}, "structure_relaxed_by_DFT": {"cell_angstrom": [[-7.595, 5.808, 0.0], [-7.595, -5.808, 0.0], [0.0, 0.0, 32.285]], "elements": ["Si", "Si", "Si", "Si", "N", "N", "N", "N", "N", "N", "N", "N", "N", "N", "N", "N", "Si", "Si", "Si", "Si", "Si", "Si", "Si", "Si", "N", "N", "N", "N", "N", "N", "N", "N", "Si", "Si", "Si", "Si", "Si", "Si", "Si", "Si", "N", "N", "N", "N", "N", "N", "N", "N", "N", "N", "N", "N", "Si", "Si", "Si", "Si", "Si", "Si", "Si", "Si", "N", "N", "N", "N", "N", "N", "N", "N", "N", "N", "N", "N", "Si", "Si", "Si", "Si", "Si", "Si", "Si", "Si", "N", "N", "N", "N", "N", "N", "N", "N", "Si", "Si", "Si", "Si", "Si", "Si", "Si", "Si", "N", "N", "N", "N", "N", "N", "N", "N", "N", "N", "N", "N", "Si", "Si", "Si", "Si", "Al", "Al", "Al", "Al", "Al", "Al", "Al", "Al", "Al", "Al", "Al", "Al", "Al", "Al", "Al", "Al", "Al", "Al", "Al", "Al", "Al", "Al", "Al", "Al", "Al", "Al", "Al", "Al", "Al", "Al", "Al", "Al", "Al", "Al", "Al", "Al", "Al", "Al", "Al", "Al", "Al", "Al", "Al", "Al", "Al", "Al", "Al", "Al", "Al", "Al", "Al", "Al", "Al", "Al", "Al", "Al"], "positions_angstrom": [[-6.897, 3.63, 6.013], [-6.897, 0.726, 6.013], [-6.897, -5.082, 6.013], [-6.897, -2.178, 6.013], [-10.948, -0.727, 5.623], [-3.353, 2.177, 5.623], [-10.948, 2.177, 5.623], [-3.353, -0.727, 5.623], [-13.818, -0.726, 5.5], [-6.223, 2.178, 5.5], [-6.223, -3.63, 5.5], [-6.223, -0.726, 5.5], [-8.542, -2.178, 6.26], [-8.542, -5.082, 6.26], [-8.542, 0.726, 6.26], [-8.542, 3.63, 6.26], [-9.547, -0.726, 6.452], [-9.547, -3.63, 6.452], [-9.547, 2.178, 6.452], [-1.952, -0.726, 6.452], [-12.309, -0.726, 6.474], [-4.714, 2.178, 6.474], [-12.309, 2.178, 6.474], [-4.714, -0.726, 6.474], [-5.263, 3.63, 7.446], [-5.263, 0.726, 7.446], [-12.858, 0.726, 7.446], [-5.263, -2.178, 7.446], [-9.944, -0.726, 8.165], [-9.944, -3.63, 8.165], [-9.944, 2.178, 8.165], [-2.349, -0.726, 8.165], [-10.021, -2.178, 9.063], [-2.426, 0.726, 9.063], [-10.021, 0.726, 9.063], [-10.021, 3.63, 9.063], [-5.419, 3.63, 9.233], [-5.419, 0.726, 9.233], [-13.014, 0.726, 9.233], [-5.419, -2.178, 9.233], [-13.874, -0.726, 9.655], [-6.279, 2.178, 9.655], [-6.279, -3.63, 9.655], [-6.279, -0.726, 9.655], [-8.632, -2.178, 10.09], [-1.037, 0.726, 10.09], [-8.632, 0.726, 10.09], [-8.632, 3.63, 10.09], [-11.47, -2.178, 10.01], [-3.875, 0.726, 10.01], [-11.47, 0.726, 10.01], [-3.875, -2.178, 10.01], [-7.807, -0.726, 10.495], [-7.807, -3.63, 10.495], [-7.807, 2.178, 10.495], [-7.807, 5.082, 10.495], [-11.235, -2.174, 11.728], [-3.64, 0.728, 11.727], [-11.234, 0.726, 11.729], [-3.64, -2.182, 11.728], [-7.592, -0.724, 12.205], [-7.592, -3.631, 12.21], [-7.595, 2.179, 12.21], [-7.59, 5.08, 12.215], [-10.407, -0.724, 12.2], [-10.409, -3.627, 12.197], [-10.408, 2.177, 12.208], [-2.816, -0.729, 12.198], [-5.199, 3.635, 12.467], [-5.2, 0.731, 12.46], [-12.794, 0.721, 12.464], [-5.202, -2.182, 12.457], [-13.624, -0.725, 12.94], [-6.032, 2.184, 12.92], [-6.029, -3.636, 12.922], [-6.028, -0.726, 12.912], [-8.995, -0.721, 13.214], [-9.001, -3.626, 13.211], [-8.996, 2.176, 13.225], [-1.407, -0.73, 13.211], [-9.032, -2.173, 14.156], [-1.452, 0.725, 14.148], [-9.023, 0.723, 14.173], [-9.03, 3.633, 14.172], [-13.808, -0.723, 14.668], [-6.247, 2.193, 14.635], [-6.219, -3.646, 14.64], [-6.23, -0.726, 14.623], [-6.182, 3.624, 15.612], [-6.177, 0.733, 15.563], [-6.176, -5.076, 15.62], [-6.181, -2.182, 15.567], [-9.176, -2.15, 15.876], [-1.613, 0.718, 15.857], [-9.17, 0.71, 15.901], [-9.195, 3.631, 15.892], [-9.989, -0.722, 16.383], [-9.929, -3.616, 16.381], [-9.949, 2.168, 16.389], [-2.396, -0.727, 16.38], [-4.755, 3.619, 16.561], [-4.721, 0.749, 16.455], [-12.367, 0.737, 16.624], [-4.74, -2.181, 16.482], [-7.576, -2.166, 16.631], [-7.622, -5.085, 16.638], [-7.555, 0.706, 16.655], [-7.597, 3.622, 16.689], [-11.573, -0.739, 17.219], [-3.961, 2.164, 17.175], [-11.56, 2.21, 17.186], [-4.018, -0.715, 17.152], [-3.49, -3.094, 19.568], [-6.239, -2.682, 19.833], [-7.836, -3.629, 17.954], [-1.983, -0.783, 19.707], [-7.39, -0.745, 18.057], [-8.908, -2.011, 19.833], [-10.626, -3.981, 19.51], [-4.834, -0.417, 19.52], [-9.28, 0.662, 19.74], [-11.539, -1.114, 19.686], [-5.72, 2.246, 19.766], [-6.248, -5.393, 19.868], [-15.223, -0.714, 17.988], [-7.7, 2.12, 18.033], [-1.948, -2.298, 22.051], [-4.647, -1.867, 21.97], [-6.286, -3.955, 22.196], [-7.928, -6.016, 22.066], [-5.74, 0.621, 22.056], [-7.365, -1.453, 22.054], [-9.014, -3.532, 22.135], [-3.054, 0.22, 22.019], [-8.417, 1.047, 22.21], [-10.076, -1.002, 22.112], [-11.701, -3.087, 21.987], [-11.164, 1.431, 21.96], [-12.783, -0.628, 22.131], [-6.835, 3.134, 22.119], [-0.488, -1.751, 24.474], [-3.2, -1.336, 24.474], [-4.828, -3.41, 24.474], [-6.455, -5.485, 24.474], [-4.285, 1.153, 24.474], [-5.913, -0.921, 24.474], [-7.54, -2.996, 24.474], [-9.168, -5.07, 24.474], [-6.998, 1.568, 24.474], [-8.625, -0.506, 24.474], [-10.253, -2.581, 24.474], [-9.71, 1.983, 24.474], [-11.338, -0.092, 24.474], [-12.965, -2.166, 24.474], [-3.381, -2.857, 26.777], [-6.094, -2.442, 26.777], [-7.721, -4.517, 26.777], [-1.754, -0.783, 26.777], [-7.179, 0.047, 26.777], [-8.806, -2.028, 26.777], [-10.434, -4.102, 26.777], [-4.466, -0.368, 26.777], [-9.891, 0.462, 26.777], [-11.519, -1.613, 26.777], [-5.551, 2.121, 26.777], [-5.009, -4.932, 26.777], [-14.231, -1.198, 26.777], [-8.264, 2.536, 26.777]]}, "work_of_adhesion_is_capped": "The calculated work to part is larger than the metal's own work of cohesion, so the work of adhesion is the latter. The work to part is the interface's, and a margin of under about 0.1 J/m² doesn't settle which would break first.", "notes_on_the_results": {"warnings": ["The first layer's atoms have moved sideways against one another by 0.6 Å in rms, so that layer has turned or rearranged under the rest of the film, and the results are for that structure. In PET-MAD this placing takes 2.15 J/m² to part, against a median of 1.56 for all 16.", "The first layer has been pulled out of shape. For 4 of its 14 Al, the nearest atom of the film's other layers is 4.06 to 4.35 Å away, against 2.77 Å as it was laid. Parting the film just behind that layer wasn't calculated.", "The ceramic's top, from which the height is taken, is at its highest Si, and 0.53 Å above the bare face's. Of the atoms in its outer 1 Å, 4 of 12 Si have risen by 0.61 to 1.13 Å, 4 of 12 N have risen by 0.23 to 0.36 Å, 3 of 12 Si have sunk by 0.10 to 0.15 Å and 3 of 12 N have sunk by 0.13 to 0.23 Å. The rest have kept their heights within 0.1 Å.", "In every placing that PET-MAD tried, some atom left its layer, so this interface is not abrupt.", "By PET-MAD's energies of known phases, these two would react, by 0.36 eV an atom. This is their contact before any new phase has grown."]}, "run_times": ["search of a film's placings with PET-MAD (168 atoms): 138 s on 16 vCPUs (Intel Xeon).", "r²SCAN+rVV10 relaxation of a slab, 7 runs (56 to 168 atoms): 46 to 4,052 s each on 16 vCPUs (AMD EPYC, Intel Xeon).", "r²SCAN+rVV10 levels of a slab (168 atoms): 74 s on 16 vCPUs (AMD EPYC)."]}